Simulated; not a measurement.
{"formula": "BaMgRuP", "space_group": "P4/nmm", "property": "orbital make-up of the electronic states", "method": {"name": "r²SCAN+rVV10, with Löwdin's projections of the states", "program": "our DFT code", "known_error": "In our tests on 61 crystals, our DFT code and VASP agreed within 0.05 eV on a centre and 1 point on a share nine times in ten, but another choice of orbitals often changes a share by 10 to 60% of itself, and typically moves a centre by 0.1 eV, or by 0.3 for an early metal's d and 0.7 for a metal's p."}, "notes": ["Our DFT code projects the states on free atoms' orbitals, made orthogonal by Löwdin's method, and our own script averages over energy, so counts and shares are approximate.", "A shell's centre is the mean energy of the middle 80% of its filled states, over all its element's atoms, and its marks are the means around their 10% and 90% points. Its count includes its share of the bonds, so a formally empty shell has one too.", "Energies are from the Fermi level, and states are counted down to −12 eV, or −17 for Ba 5p and P 3p. A shell may have gaps between its marks, so its centre is a mean and needn't be a level. Weight in a distant band can pull a mark far out, and the centre too.", "Densities of states are of both spins, and are converged to about 5%, except beside narrow peaks and in dips. Those at the Fermi level are averaged over about 0.1 eV, so beside a steep edge they take in its tail.", "The rest of the states lies in shells that aren't named, such as most elements' outer s, or in no orbital, as between the atoms. Most metals' empty p shells aren't projected on, so their neighbours' counts and shares take in part of that weight.", "The empty d shell of Ba is projected on for the shares, and not for the counts.", "The d shell of Ba is wide enough to take in part of the neighbours' states, so its weight at the Fermi level can be too high.", "These states are calculated without spin–orbit coupling, which would split Ba 5p."], "structure": {"origin_choice": 2, "cell": {"a": 4.064, "c": 12.579}, "sites": [["Ba", "2c", 0.25, 0.25, 0.2747], ["Mg", "2a", 0.75, 0.25, 0], ["Ru", "2b", 0.75, 0.25, 0.5], ["P", "2c", 0.25, 0.25, 0.5907]], "relaxed_in": "r²SCAN+rVV10", "starting_structure": "a calculated one from the Alexandria database"}, "values": {"filled_shells": {"Ba 5p": {"electrons_per_atom": 6.0, "centre_eV": -14.08, "lower_mark_eV": -14.5, "upper_mark_eV": -13.5}, "Ru 4d": {"electrons_per_atom": 7.6, "centre_eV": -2.84, "lower_mark_eV": -5.9, "upper_mark_eV": -0.9}, "P 3p": {"electrons_per_atom": 3.8, "centre_eV": -4.25, "lower_mark_eV": -5.9, "upper_mark_eV": -1.4}}, "states_at_the_fermi_level_per_eV_per_atom": 0.4, "mean_states_per_eV_per_atom_in_ranges_from_the_fermi_level": {"−1.5 to 0 eV": 0.69, "−0.3 to 0 eV": 0.51, "0 to 0.3 eV": 0.32, "0 to 1.5 eV": 0.49}, "shares_at_the_fermi_level_percent": {"Ba 5d": 35, "Ru 4d": 22, "P 3p": 7, "the rest": 35}, "states_at_the_fermi_level_per_eV_per_atom_of_its_element": {"Ba 5d": 0.56, "Ru 4d": 0.35, "P 3p": 0.12}}, "ground_state": {"method": "r²SCAN+rVV10", "program": "our DFT code", "energy_above_hull_meV_per_atom": 125, "magnetic_order": "none"}, "notes_on_the_results": {"notes": ["Within 1.5 eV of the Fermi level the density of states, per eV and atom and averaged over about 0.1 eV, is highest (1.02) at −1.35 eV. It stays above half of that from −2.12 to −0.93 eV, which reaches beyond those 1.5 eV. Within 1.5 eV of the Fermi level it is lowest (0.31) at +0.15 eV."]}, "run_times": {"this_property": ["Our DFT code, r²SCAN+rVV10 single point with density of states, 2 runs (8 atoms, 243 k-points, 1,536-point k-mesh for the density of states): 8 to 10 s each on 16 vCPUs (AMD EPYC).", "Of these, the runs added for the analysis of the shells (methods run: r²SCAN+rVV10) used 2.1 vCPU-minutes.", "Of these, the runs added for the analysis of the Fermi level (methods run: r²SCAN+rVV10) used 2.7 vCPU-minutes.", "A calculation may also rest on runs that weren't added for it."]}}